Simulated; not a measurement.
{"series": "RhHCl2*, on the clean faces of conductors", "what_changes": "the face", "about": "These values are gathered from the members' own records, and the series may have further members that aren't given here. A pair of members is compared in the methods that have both. The methods disagree on it if two put it in opposite orders, each by more than any stated margin, and it's otherwise too close to tell if one is within that margin. Signs are counted likewise. A percentage is null where the mean size is within the margin. Agreement between methods doesn't show that they're right.", "quantities": [{"quantity": "the energy of Rh(solid) + 2 HCl(g) → RhHCl2* + 0.5 H2(g), in eV", "methods_and_checks": ["Plane-wave PAW DFT. rev-vdW-DF2 made the structures and vibrations, from starts that learned potentials proposed, and r²SCAN+rVV10, optB88-vdW and RPBE are single points on those structures. optB88-vdW is close kin to rev-vdW-DF2, so their agreement shows little, and RPBE has no dispersion, so it binds large fragments too weakly. A star marks what is adsorbed. Each fragment is alone in its cell on a clean face, where a film that grows is crowded and rough. Energies are electronic, with no zero-point energy unless they say so. Against 9 binding energies of H, O and small molecules on Ru, Rh and Ir, derived from measurements, the mean absolute error was 0.33 eV (29% of the mean size) in rev-vdW-DF2, 0.49 (43%) in r²SCAN+rVV10, 0.33 (29%) in optB88-vdW and 0.29 (25%) in RPBE. In rev-vdW-DF2, all of them were too strong. RPBE's error is mostly that of NH₃ and two alkanes, which it binds too weakly or not at all. In rev-vdW-DF2, 7 differences between them of over 0.2 eV (0.61 on average) were 25% off, and 100% had the right sign. So rev-vdW-DF2 missed our pass mark (0.2 eV and 25%, with differences under 50% off and 85% right in sign). Trends between faces are barely tested. No measured case had a halogen, a precursor or a large ligand, or was on Mo or a compound. In all 26 whole reactions that were checked against tabulated enthalpies (of metal halides, carbonyls and RuO₄), all four methods put the way from the gaseous precursor to the film too far uphill, by a mean 1.6 to 1.9 eV a molecule (47% to 57% of the mean size). Their spread doesn't show this error, and how it's shared among the steps is unknown."], "members": [{"member": "Rh(111)", "rev-vdW-DF2": -1.64, "r²SCAN+rVV10": -2.04, "optB88-vdW": -1.69, "RPBE": -0.66}, {"member": "RhAl(110)", "rev-vdW-DF2": -1.82, "r²SCAN+rVV10": -2.13, "optB88-vdW": -1.92, "RPBE": -0.94}], "agreement": {"margin": 0.05, "all methods but RPBE": {"on_each_member's_sign": {"agree": 2, "disagree": 0}, "on_each_pair's_order": {"agree": 1, "disagree": 0}}, "all methods": {"on_each_member's_sign": {"agree": 2, "disagree": 0}, "on_each_pair's_order": {"agree": 1, "disagree": 0}}, "r²SCAN+rVV10 against rev-vdW-DF2": {"on_each_member's_sign": {"agree": 2, "disagree": 0}, "on_each_pair's_order": {"agree": 1, "disagree": 0}, "mean_difference": -0.355, "mean_absolute_difference_as_percent_of_the_mean_size": 20.5, "mean_absolute_difference_in_changes_between_members_as_percent_of_their_mean_size": 50.0}, "optB88-vdW against rev-vdW-DF2": {"on_each_member's_sign": {"agree": 2, "disagree": 0}, "on_each_pair's_order": {"agree": 1, "disagree": 0}, "mean_difference": -0.075, "mean_absolute_difference_as_percent_of_the_mean_size": 4.3, "mean_absolute_difference_in_changes_between_members_as_percent_of_their_mean_size": 27.8}, "RPBE against rev-vdW-DF2": {"on_each_member's_sign": {"agree": 2, "disagree": 0}, "on_each_pair's_order": {"agree": 1, "disagree": 0}, "mean_difference": 0.93, "mean_absolute_difference_as_percent_of_the_mean_size": 53.8, "mean_absolute_difference_in_changes_between_members_as_percent_of_their_mean_size": 55.6}}}]}